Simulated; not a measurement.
{"series": "Loss of F from SnFₙH₄₋ₙ as a radical, in the gas", "what_changes": "the number of F ligands, n", "about": "These values are gathered from the members' own records, and the series may have further members that aren't given here. A pair of members is compared in the methods that have both. The methods disagree on it if two put it in opposite orders, each by more than any stated margin, and it's otherwise too close to tell if one is within that margin. Signs are counted likewise. A percentage is null where the mean size is within the margin. Agreement between methods doesn't show that they're right.", "quantities": [{"quantity": "the reaction's enthalpy at 298 K, in kJ/mol", "methods_and_checks": ["Single points, in Gaussian bases, on PBE0-D3(BJ) structures, with shared vibrational and spin–orbit terms. CCSD(T) is in a triple-zeta basis, with MP2's correction to quadruple zeta. A member may never have been made. The check that follows covers only the members that are marked as within it. On 36 measured main-group bond enthalpies (nearly all to H, halogens or alkyls, and none of them to Ga or In), ωB97M-V is off by a mean of 10 kJ/mol (3.1%), and passes the marks that were set beforehand."], "members": [{"member": "SnH3F", "note": "It's within the check.", "ωB97M-V": 489.4, "PBE0-D3(BJ)": 476.5, "r²SCAN-D4": 485.3, "ωB97M(2)": 490.8, "CCSD(T)": 487.9}, {"member": "SnH2F2", "note": "It's within the check.", "ωB97M-V": 492.1, "PBE0-D3(BJ)": 478.9, "r²SCAN-D4": 487.9, "ωB97M(2)": 495.0, "CCSD(T)": 494.0}, {"member": "SnF4", "note": "It's within the check.", "ωB97M-V": 442.3, "PBE0-D3(BJ)": 429.2, "r²SCAN-D4": 437.6, "ωB97M(2)": 446.4, "CCSD(T)": 450.0}], "agreement": {"margin": 4.0, "all methods": {"on_each_member's_sign": {"agree": 3, "disagree": 0}, "on_each_pair's_order": {"agree": 2, "disagree": 0, "too_close_to_tell": 1}}, "PBE0-D3(BJ) against ωB97M-V": {"on_each_member's_sign": {"agree": 3, "disagree": 0}, "on_each_pair's_order": {"agree": 2, "disagree": 0, "too_close_to_tell": 1}, "mean_difference": -13.1, "mean_absolute_difference_as_percent_of_the_mean_size": 2.8, "mean_absolute_difference_in_changes_between_members_as_percent_of_their_mean_size": 0.6}, "r²SCAN-D4 against ωB97M-V": {"on_each_member's_sign": {"agree": 3, "disagree": 0}, "on_each_pair's_order": {"agree": 2, "disagree": 0, "too_close_to_tell": 1}, "mean_difference": -4.33, "mean_absolute_difference_as_percent_of_the_mean_size": 0.9, "mean_absolute_difference_in_changes_between_members_as_percent_of_their_mean_size": 1.2}, "ωB97M(2) against ωB97M-V": {"on_each_member's_sign": {"agree": 3, "disagree": 0}, "on_each_pair's_order": {"agree": 2, "disagree": 0, "too_close_to_tell": 1}, "mean_difference": 2.8, "mean_absolute_difference_as_percent_of_the_mean_size": 0.6, "mean_absolute_difference_in_changes_between_members_as_percent_of_their_mean_size": 5.4}, "CCSD(T) against ωB97M-V": {"on_each_member's_sign": {"agree": 3, "disagree": 0}, "on_each_pair's_order": {"agree": 2, "disagree": 0, "too_close_to_tell": 1}, "mean_difference": 2.7, "mean_absolute_difference_as_percent_of_the_mean_size": 0.8, "mean_absolute_difference_in_changes_between_members_as_percent_of_their_mean_size": 18.5}}}, {"quantity": "the length of the bond that breaks, in Å", "methods_and_checks": ["Relaxed in PBE0-D3(BJ), in the DFT code. On 33 measured gas-phase bond lengths, PBE0-D3(BJ) is off by a mean of 0.009 Å (0.5%), and passes the marks that were set beforehand."], "members": [{"member": "SnH3F", "PBE0-D3(BJ)": 1.928}, {"member": "SnH2F2", "PBE0-D3(BJ)": 1.911}, {"member": "SnF4", "PBE0-D3(BJ)": 1.879}]}]}